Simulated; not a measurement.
{"formula": "Zr3InS", "space_group": "Cmcm", "property": "optical response and colour of a metal", "method": {"name": "r²SCAN", "program": "dft", "known_error": "In our tests on 21 metals, its reflectance near 633 nm missed the measured one by 4 percentage points in the median, but by 19 to 28 in copper, TiN and AuAl₂, and in an earlier test by 38 in VN."}, "notes": ["The spectrum is that of independent particles, without local fields or spin–orbit coupling. The free electrons' damping isn't calculated, but taken as 0.1 eV. The transitions between bands are smeared by 0.1 eV, and their lifetimes, which would smooth peaks and dips, are left out.", "A reflectance is a flat surface's at normal incidence, and the colour is that of its mirror reflection in daylight. They and ε are means over polarisations. The film is free-standing and has that mean ε, and the sunlight is AM1.5G. The sphere is far smaller than the wavelength, and a value for a range is a mean over photon energy.", "The lowest plasmon is taken as the first energy at which ε₁ rises through zero with an ε₂ under 2, or under 5 if that zero is sharp. The strongest peak of energy loss can lie far higher. Over 8 eV ε₁ often grazes zero, so the plasmon can be many eV wide, and another zero could have counted. Its energy hasn't been tested against measurement."], "values": {"unscreened_plasma_energy_of_free_electrons_eV": 3.1, "least_unscreened_plasma_energy_over_polarisations_eV": 2.37, "polarisation_of_plasmon_and_onset": "along a", "lowest_plasmon_eV": 16.01, "interband_onset_eV": null, "reflectance_percent": {"450 nm": 48, "550 nm": 50, "633 nm": 52, "650 nm": 52}, "permittivity_at_633_nm": {"ε1": 1.3, "ε2": 19}, "interband_ε2": {"0.5 eV": 48, "0.75 eV": 36, "1 eV": 28, "1.25 eV": 23, "1.5 eV": 23, "2 eV": 19, "3 eV": 14, "5 eV": 7.6}, "colour_CIELAB": {"L*": 76, "a*": 1, "b*": 2, "C*": 2}, "sunlight_absorbed_by_an_opaque_piece_percent": 46, "daylight_through_a_10_nm_film_percent": 26, "width_of_hyperbolic_range_eV": 0.0, "absorption_of_a_small_sphere_in_water_um2_per_um3": {"400 to 700 nm": 16, "700 to 1350 nm": 5.4}, "mean_interband_ε2_from_800_to_2500_nm": 30}, "structure": {"cell": {"a": 3.594, "b": 12.143, "c": 9.685}, "sites": [["Zr", "4c", 0, 0.0446, 0.25], ["Zr", "8f", 0, 0.3585, 0.0465], ["In", "4c", 0, 0.7425, 0.25], ["S", "4a", 0, 0, 0]], "relaxed_in": "r²SCAN", "starting_structure": "a calculated one from the Alexandria database"}, "ground_state": {"method": "r²SCAN", "program": "dft", "energy_above_hull_meV_per_atom": 8, "magnetic_order": "none"}, "notes_on_the_results": {"notes": ["The free electrons' plasma energy is 3.10 eV (4.2 along a, 2.4 along b and 2.4 along c). The plasmon is given for light polarised along a, where the crystal conducts best. That polarisation's ε₁ first rises through zero at 1.67 eV, but with an ε₂ of 19 that is too damped to count as a plasmon. The lowest zero that is sharp, or has little loss, is the plasmon at 16.01 eV.", "For light polarised along a, the ε₂ of the transitions between bands is already over 1 at 0.3 eV, the lowest energy that is looked at, so no onset is given. A clear window, in which it stays under 1 just above the plasmon, is looked for only where the plasmon lies under 5 eV.", "At 633 nm, depending on the polarisation, it reflects 50% along a, 52% along b and 54% along c, a contrast of 4 points.", "The absorption of a small sphere of it in water has no strong, clear peak between 0.5 and 5 eV, but rises to 60 μm² per μm³ by 5 eV. The sphere's plasmon needs ε₁ near −3.5 and a small ε₂.", "From 0.33 eV to 1.67 eV, ε₁ is negative for one polarisation and positive for another, and that is the widest of several such stretches. But to count as hyperbolic it has to be larger in size than ε₂ in both, and no such range is 0.05 eV wide. Within that stretch it comes nearest at 0.98 eV, where ε is −9.1 + 29i along a, 4.9 + 35i along b and 7.9 + 24i along c."]}, "run_times": {"this_property": ["r²SCAN single point with independent-particle optics (10 atoms, 288 k-points, 144-point k-mesh for the optics, 147 bands, k·p interpolation between the k-points): 1.9 min on 4 vCPUs (AMD EPYC)."]}}